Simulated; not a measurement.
{"title": "Surface group's replacement, on β-Si₃N₄(10-10) with 4.5 NH₂ and 4.5 NH per nm²: HCOOH replaces a surface NH₂ with O₂CH, releasing NH₃", "sort": "surface group's replacement", "process": "Steps of this sort occur in a surface's treatment before or during atomic layer deposition. These molecules and this surface are one of many combinations that were calculated for comparison, and need not be a working process.", "equation": "NH₂* + HCOOH → O₂CH* + NH₃", "notation": "A star marks what is bound to the surface.", "surface": "β-Si₃N₄(10-10) with 4.5 NH₂ and 4.5 NH per nm²", "molecules": ["HCOOH, formic acid", "NH₃, ammonia"], "series": [{"series": "on several surfaces: HCOOH replaces a surface NH₂ with O₂CH, releasing NH₃", "what_changes": "the surface", "here": "β-Si₃N₄(10-10) with 4.5 NH₂ and 4.5 NH per nm²"}, {"series": "on β-Si₃N₄(10-10) with 4.5 NH₂ and 4.5 NH per nm²: HY replaces a surface NH₂ with Y, releasing NH₃", "what_changes": "the molecule HY", "here": "HCOOH"}], "method": {"slab": "The slab was cut from the bulk crystal, with six planes of Si. Its lowest layers are held at the bulk's places, and their cut bonds are capped with H. Its top was annealed with the learned potential PET-MAD-S 1.6, and r²SCAN+rVV10 then chose among several forms. The cell has r²SCAN+rVV10's own lattice constants. For this record DFT relaxed all but the 48 held atoms of the slab's 120 (Si₃₆N₅₄H₃₀), in a periodic cell of 11.56 by 11.56 Å at 98° (1.32 nm²) that is 25 Å high.", "dft": "Plane-wave PAW DFT in our DFT code, with a cutoff of 540 eV (around which the plane waves fade out), the Γ point alone, Gaussian smearing of 0.01 eV and a dipole correction. Each gas is one molecule in a box, at the same cutoff. Structures were converged on r²SCAN+rVV10's own forces, to 0.03 eV/Å unless a doubt says otherwise, by our optimiser, in which a learned potential only chooses the next point. Each energy is then a single point with a search for lower electronic states, magnetic ones included. The values in HSE06-D3(BJ), rev-vdW-DF2, RPBE and ωB97M-V are such single points on r²SCAN+rVV10's structures, and not those methods' own minima or saddles. RPBE has no dispersion term, so can put a state that dispersion binds, as it does a large adsorbed molecule, far too high.", "search": "Paths were searched with the potential PET-MAD (PET-MAD-S 1.6, learned from r²SCAN without spin), with D3(BJ) added. From 2 choices of reacting atoms it relaxed 205 poses with the bonds half made, tried to climb from 18 of them to saddles, and drove the bonds from 20 other starts, and found 12 paths, repeats included. The choices were of these sorts: in place of an NH₂ bonded to one Si, with the molecule's hydrogen going straight to the NH₂; in place of an NH₂ bonded to one Si, with the acid's other oxygen binding. A second learned potential made 138 further searches for saddles and relaxed 200 poses of the adsorbed gas. The path that is given began as the second potential's proposal. 7 of the lowest paths were then tried in DFT. The record gives one that runs downhill from the gas if there is one, and otherwise the lowest, preferring those without side reactions. Each saddle has a negative curvature in DFT, and was followed down on both sides. A lower path, or another reaction altogether, may exist. Any barrier between the gas and the path's start wasn't searched for in DFT.", "clusters": "A value “on a cluster” is the slab's in ωB97M-V, plus the named method's less ωB97M-V's on CH10N4O2Si, which is cut from each structure around the reacting atoms, with H on its 6 cut bonds. A gas is its own cluster. Those runs are our DFT code's, all-electron and scalar-relativistic, with the functionals in x2c-TZVPPall with added diffuse functions, and with no counterpoise correction. CCSD(T) is on restricted Hartree–Fock orbitals, with a frozen core and frozen natural orbitals, in x2c-TZVPPall, and MP2 adds the step to x2c-QZVPPall with diffuse functions, without extrapolating. Whatever the cluster leaves out, such as most of a molecule's binding by dispersion, stays the hybrid's. As a test of the cut, the change from r²SCAN+rVV10 to ωB97M-V in the barrier differs by 0.01 eV between cluster and slab, or 1% of that value.", "zero_point_terms": "They are harmonic, from the vibrations of 12 atoms at and around the reacting bonds, with all the others held. Each is for r²SCAN+rVV10's own states, and needn't suit a method whose value is between others.", "warnings": "The optimiser's points go through the program's interface for dynamics, which can warn of a trajectory's energy whenever the search jumps to an unrelated structure. A real change of electronic state at a given structure shows against its single point, and is then listed as a doubt."}, "known_errors": ["This sort of step hasn't been checked against measurements. Where 17 of our saddles' energies from the gas were set against experiments, mostly for small molecules on silicon and metals, r²SCAN+rVV10 was off by 0.38 eV on average (70% of their mean size), and too low in 16. On the same structures the error was 0.30 eV (55%) in rev-vdW-DF2, 0.28 eV (51%) in RPBE.", "In 97 random steps of this kind, searched with one potential, a second search with twice the tries found a path more than 0.1 eV lower, or one with no barrier, in 16, where barriers averaged 0.9 eV. Three slower ones hadn't ended, and neither search can find a mechanism that wasn't among its routes.", "On our structures, mostly of non-metals, VASP's single points repeated 133 of r²SCAN+rVV10's barriers to 0.008 eV on average (1% of their mean size), and 159 reaction energies to 0.012 eV (1%). A finer k-mesh moved such values by under 0.01 eV on average (under 1%), and by 0.17 eV at most.", "Energies are electronic ones, extrapolated to no smearing, with no zero-point, thermal or entropy terms and no spin–orbit coupling. They hold for this slab and coverage, and the slab's size wasn't varied for this case."], "doubts": ["Some of these results are doubtful; see the notes after them."], "reacting_bonds": {"site_and_mechanism": "in place of an NH₂ bonded to one Si, with the molecule's hydrogen going straight to the NH₂", "bonds_to_form": ["H124–N103", "Si79–O121"], "bonds_to_break": ["O121–H124"], "bonds_free_to_break_or_stay": ["Si79–N103"]}, "outcome": "Two saddles were found on the path.", "values": [{"quantity": "barrier", "definition": "The energy of saddle 2 less that of the adsorbed complex. It's the path's largest rise from a minimum to a later saddle. The path itself starts 0.10 eV above the latter, and no barrier between those two was calculated.", "eV": {"r²SCAN+rVV10": 0.99, "CCSD(T) on a cluster": 0.99, "HSE06-D3(BJ)": 1.06, "rev-vdW-DF2": 0.95, "RPBE": 1.15, "ωB97M-V": 0.92}, "agreement": "The slab's 4 methods with dispersion span 0.14 eV, or 14% of r²SCAN+rVV10's value.", "zero_point_term_to_add_eV": {"r²SCAN+rVV10": 0.08}}, {"quantity": "saddle's energy from the gas", "definition": "The energy of saddle 2 less that of the reactants apart. It's negative where the saddle lies below the gas's level.", "eV": {"r²SCAN+rVV10": 0.07, "CCSD(T) on a cluster": 0.2, "HSE06-D3(BJ)": 0.13, "rev-vdW-DF2": 0.08, "RPBE": 0.87, "ωB97M-V": 0.11}, "agreement": "The slab's 4 methods with dispersion agree on the sign, and span 0.06 eV. RPBE, without dispersion, has the same sign as r²SCAN+rVV10.", "zero_point_term_to_add_eV": {"r²SCAN+rVV10": 0.07}}, {"quantity": "reverse barrier", "definition": "The energy of saddle 2 less that of the path's end. It's the largest such rise on the way back from the path's end.", "eV": {"r²SCAN+rVV10": 1.01, "CCSD(T) on a cluster": 1.16, "HSE06-D3(BJ)": 1.04, "rev-vdW-DF2": 0.94, "RPBE": 1.2, "ωB97M-V": 1.06}, "agreement": "The slab's 4 methods with dispersion span 0.12 eV, or 12% of r²SCAN+rVV10's value.", "zero_point_term_to_add_eV": {"r²SCAN+rVV10": 0.06}}, {"quantity": "adsorption energy", "definition": "The energy of the adsorbed complex less that of the reactants apart. It's negative where the gas binds, before it reacts. Only places near the reacting sites were searched.", "eV": {"r²SCAN+rVV10": -0.93, "CCSD(T) on a cluster": -0.79, "HSE06-D3(BJ)": -0.93, "rev-vdW-DF2": -0.87, "RPBE": -0.28, "ωB97M-V": -0.81}, "agreement": "The slab's 4 methods with dispersion agree on the sign, and span 0.12 eV, or 13% of r²SCAN+rVV10's value. RPBE, without dispersion, has the same sign as r²SCAN+rVV10.", "zero_point_term_to_add_eV": {"r²SCAN+rVV10": -0.01}}, {"quantity": "reaction energy", "definition": "The energy of the products apart less that of the reactants apart. It's negative where the step releases energy. The surface after was relaxed from this path's end, and may not be in its lowest form.", "eV": {"r²SCAN+rVV10": -0.56, "CCSD(T) on a cluster": -0.6, "HSE06-D3(BJ)": -0.48, "rev-vdW-DF2": -0.48, "RPBE": -0.28, "ωB97M-V": -0.59}, "agreement": "The slab's 4 methods with dispersion agree on the sign, and span 0.11 eV, or 20% of r²SCAN+rVV10's value. RPBE, without dispersion, has the same sign as r²SCAN+rVV10.", "zero_point_term_to_add_eV": {"r²SCAN+rVV10": -0.06}}, {"quantity": "reaction energy before anything leaves", "definition": "The energy of the path's end less that of the reactants apart.", "eV": {"r²SCAN+rVV10": -0.94, "CCSD(T) on a cluster": -0.96, "HSE06-D3(BJ)": -0.9, "rev-vdW-DF2": -0.86, "RPBE": -0.32, "ωB97M-V": -0.95}, "agreement": "The slab's 4 methods with dispersion agree on the sign, and span 0.09 eV, or 10% of r²SCAN+rVV10's value. RPBE, without dispersion, has the same sign as r²SCAN+rVV10.", "zero_point_term_to_add_eV": {"r²SCAN+rVV10": 0.01}}, {"quantity": "desorption energy of what leaves", "definition": "The energy of the products apart less that of the path's end. It includes the surface's relaxation afterwards, and no barrier to it was searched for.", "eV": {"r²SCAN+rVV10": 0.38, "CCSD(T) on a cluster": 0.36, "HSE06-D3(BJ)": 0.42, "rev-vdW-DF2": 0.38, "RPBE": 0.04, "ωB97M-V": 0.36}, "agreement": "The slab's 4 methods with dispersion agree on the sign, and span 0.06 eV, or 16% of r²SCAN+rVV10's value. RPBE, without dispersion, has the same sign as r²SCAN+rVV10.", "zero_point_term_to_add_eV": {"r²SCAN+rVV10": -0.06}}], "rate_constants": {"about": "log₁₀ of rates in s⁻¹ over one saddle at one site, by harmonic transition-state theory. Each takes its method's energies, and r²SCAN+rVV10's quantum vibrations of the atoms that the zero-point terms cover, with those under 50 cm⁻¹ raised to that. The spread is that of the methods with dispersion. It isn't the whole error, since tunnelling, other paths, anharmonic motion and the other atoms' entropy are left out. None is given where a barrier is too low for the theory, or from a molecule that the method binds by under 3kT. They haven't been checked against measurements, and aren't rates of growth or etching.", "tables": [{"of": "From the gas over saddle 2. It's for a free site and an ideal gas at 1 Torr, and holds while adsorbed molecules mostly desorb again. None is given where they would mostly fill the site.", "rates": [{"celsius": 100, "log10_per_second": {"r²SCAN+rVV10": null, "CCSD(T) on a cluster": -3.3, "HSE06-D3(BJ)": null, "rev-vdW-DF2": null, "RPBE": -12.3, "ωB97M-V": -2.0}}, {"celsius": 200, "log10_per_second": {"r²SCAN+rVV10": -1.0, "CCSD(T) on a cluster": -2.4, "HSE06-D3(BJ)": -1.7, "rev-vdW-DF2": -1.1, "RPBE": -9.6, "ωB97M-V": -1.4}, "spread_in_decades": 1.4}, {"celsius": 300, "log10_per_second": {"r²SCAN+rVV10": -0.7, "CCSD(T) on a cluster": -1.9, "HSE06-D3(BJ)": -1.3, "rev-vdW-DF2": -0.8, "RPBE": -7.8, "ωB97M-V": -1.1}, "spread_in_decades": 1.2}, {"celsius": 400, "log10_per_second": {"r²SCAN+rVV10": -0.5, "CCSD(T) on a cluster": -1.5, "HSE06-D3(BJ)": -1.0, "rev-vdW-DF2": -0.5, "RPBE": -6.5, "ωB97M-V": -0.8}, "spread_in_decades": 1.0}]}, {"of": "From the adsorbed complex over saddle 2. The molecule can desorb instead, so this doesn't rank gases by how readily they react.", "rates": [{"celsius": 100, "log10_per_second": {"r²SCAN+rVV10": -2.4, "CCSD(T) on a cluster": -2.4, "HSE06-D3(BJ)": -3.3, "rev-vdW-DF2": -1.8, "RPBE": -4.5, "ωB97M-V": -1.5}, "spread_in_decades": 1.8}, {"celsius": 200, "log10_per_second": {"r²SCAN+rVV10": 0.7, "CCSD(T) on a cluster": 0.7, "HSE06-D3(BJ)": 0.0, "rev-vdW-DF2": 1.2, "RPBE": -1.0, "ωB97M-V": 1.4}, "spread_in_decades": 1.4}, {"celsius": 300, "log10_per_second": {"r²SCAN+rVV10": 2.7, "CCSD(T) on a cluster": 2.7, "HSE06-D3(BJ)": 2.1, "rev-vdW-DF2": 3.1, "RPBE": 1.3, "ωB97M-V": 3.3}, "spread_in_decades": 1.2}, {"celsius": 400, "log10_per_second": {"r²SCAN+rVV10": 4.1, "CCSD(T) on a cluster": 4.1, "HSE06-D3(BJ)": 3.6, "rev-vdW-DF2": 4.5, "RPBE": 3.0, "ωB97M-V": 4.7}, "spread_in_decades": 1.1}]}, {"of": "Backwards from the path's end over saddle 2. The molecule can desorb instead, so this doesn't rank gases by how readily they react.", "rates": [{"celsius": 100, "log10_per_second": {"r²SCAN+rVV10": -3.3, "CCSD(T) on a cluster": -5.4, "HSE06-D3(BJ)": -3.7, "rev-vdW-DF2": -2.4, "RPBE": null, "ωB97M-V": -4.0}, "spread_in_decades": 3.0}, {"celsius": 200, "log10_per_second": {"r²SCAN+rVV10": -0.4, "CCSD(T) on a cluster": -2.0, "HSE06-D3(BJ)": -0.7, "rev-vdW-DF2": 0.3, "RPBE": null, "ωB97M-V": -0.9}, "spread_in_decades": 2.3}, {"celsius": 300, "log10_per_second": {"r²SCAN+rVV10": 1.5, "CCSD(T) on a cluster": 0.2, "HSE06-D3(BJ)": 1.2, "rev-vdW-DF2": 2.1, "RPBE": null, "ωB97M-V": 1.0}, "spread_in_decades": 1.9}, {"celsius": 400, "log10_per_second": {"r²SCAN+rVV10": 2.8, "CCSD(T) on a cluster": 1.7, "HSE06-D3(BJ)": 2.6, "rev-vdW-DF2": 3.3, "RPBE": null, "ωB97M-V": 2.4}, "spread_in_decades": 1.6}]}]}, "notes": ["Where two minima follow each other on the path, the saddle between them wasn't located. They can differ in conformation or in bonding.", "A separate search over sites and conformers found no product of this equation alone that lies more than 0.05 eV below this path's."], "states": {"about": "All of these are r²SCAN+rVV10's, unless a key names another method. An atom's number is its place in the cell, and a bonded neighbour is any atom within about 1.3 times the sum of the covalent radii, which at a saddle can be a mere contact. Energies count from the surface before the step, with any arriving gas far away. An imaginary wavenumber is from DFT's curvature along a direction that the optimiser's model gave, so its size is a lower limit. Stiff vibrations are the harmonic ones above 1300 cm⁻¹, of the atoms around the reacting bonds alone. A slab's gap and edges are those of the whole thin slab at its k-points, surface states and underside included, so they aren't the material's own. Where a molecule has no bound empty level, its LUMO is a state of its box. The dipole is the whole cell's, and is positive where its positive end is on top.", "in_order": [{"state": "the surface before the step", "is": "a minimum", "lengths_Å": {"Si79–N103": 1.73}, "stiff_vibrations_per_cm": [1600, 3450, 3557], "bonded_neighbours_Å": {"Si79": "N103 1.73, N67 1.73, N65 1.73, N69 1.74", "N103": "H115 1.01, H113 1.02, Si79 1.73"}, "bader_charges_e": {"Si79": 3.21, "N103": -1.57}, "gap_eV": {"r²SCAN+rVV10": 4.13, "HSE06-D3(BJ)": 4.72}, "band_edges_from_the_vacuum_eV": {"r²SCAN+rVV10": {"highest_filled": -4.84, "lowest_empty": -0.71}, "HSE06-D3(BJ)": {"highest_filled": -5.48, "lowest_empty": -0.76}}, "dipole_e_Å": 0.65}, {"state": "the arriving gas", "is": "a molecule of CH₂O₂", "lengths_Å": {"O121–H124": 0.97}, "stiff_vibrations_per_cm": [1303, 1405, 1809, 3031, 3708], "bonded_neighbours_Å": {"O121": "H124 0.97, C122 1.34", "H124": "O121 0.97"}, "bader_charges_e": {"O121": -1.15, "H124": 0.59}, "homo_lumo_gap_eV": {"r²SCAN+rVV10": 6.06, "HSE06-D3(BJ)": 7.47}}, {"state": "the adsorbed complex", "is": "a minimum off the path, the lowest that was found with the gas whole, which may lie at another site", "energy_eV": -0.93, "lengths_Å": {"O121–H124": 1.11, "H124–N103": 1.44, "H124–Si79": 2.57}, "bonded_neighbours_Å": {"Si79": "N69 1.72, N67 1.73, N65 1.73, N103 1.75", "N103": "H113 1.02, H115 1.02, Si79 1.75", "O121": "H124 1.11, C122 1.30", "H124": "O121 1.11"}, "bader_charges_e": {"Si79": 3.21, "N103": -1.59, "O121": -1.24, "H124": 0.6, "sum over the atoms from the gas": -0.14}, "gap_eV": {"r²SCAN+rVV10": 4.14, "HSE06-D3(BJ)": 4.75}, "dipole_e_Å": 0.52}, {"state": "the path's start", "is": "a minimum", "energy_eV": -0.82, "lengths_Å": {"H124–N103": 1.53, "Si79–O121": 3.65, "O121–H124": 1.07, "Si79–N103": 1.76}}, {"state": "saddle 1", "is": "a saddle", "energy_eV": -0.82, "lengths_Å": {"H124–N103": 1.35, "Si79–O121": 3.62, "O121–H124": 1.18, "Si79–N103": 1.78}, "angles_deg": {"O121–H124–N103": 169, "Si79–N103–H124": 113, "H124–O121–Si79": 27, "N103–Si79–O121": 40}, "imaginary_wavenumber_per_cm": 435, "bonded_neighbours_Å": {"Si79": "N65 1.72, N67 1.72, N69 1.73, N103 1.78", "N103": "H115 1.01, H113 1.03, H124 1.35, Si79 1.78", "O121": "H124 1.18, C122 1.29", "H124": "O121 1.18, N103 1.35"}, "bader_charges_e": {"Si79": 3.21, "N103": -1.56, "O121": -1.24, "H124": 0.59}, "gap_eV": {"r²SCAN+rVV10": 4.18, "HSE06-D3(BJ)": 4.79}, "dipole_e_Å": 0.53}, {"state": "intermediate 1", "is": "a minimum", "energy_eV": -0.91, "lengths_Å": {"H124–N103": 1.08, "Si79–O121": 3.83, "O121–H124": 1.6, "Si79–N103": 1.82}}, {"state": "intermediate 2", "is": "a minimum", "energy_eV": -0.91, "lengths_Å": {"H124–N103": 1.09, "Si79–O121": 3.99, "O121–H124": 2.51, "Si79–N103": 1.83}}, {"state": "saddle 2", "is": "a saddle", "energy_eV": 0.07, "lengths_Å": {"H124–N103": 1.03, "Si79–O121": 2.37, "O121–H124": 2.42, "Si79–N103": 1.92}, "angles_deg": {"O121–H124–N103": 79, "Si79–N103–H124": 107, "H124–O121–Si79": 61, "N103–Si79–O121": 68}, "imaginary_wavenumber_per_cm": 150, "bonded_neighbours_Å": {"Si79": "N69 1.73, N67 1.73, N65 1.74, N103 1.92", "N103": "H113 1.02, H115 1.02, H124 1.03, Si79 1.92", "O121": "C122 1.27", "H124": "N103 1.03"}, "bader_charges_e": {"Si79": 3.18, "N103": -1.32, "O121": -1.31, "H124": 0.46}, "gap_eV": {"r²SCAN+rVV10": 4.12, "HSE06-D3(BJ)": 4.73}, "dipole_e_Å": 0.59}, {"state": "intermediate 3", "is": "a minimum", "energy_eV": -0.31, "lengths_Å": {"H124–N103": 1.02, "Si79–O121": 1.76, "O121–H124": 2.49, "Si79–N103": 2.14}}, {"state": "the path's end", "is": "a minimum", "energy_eV": -0.94, "lengths_Å": {"H124–N103": 1.01, "Si79–O121": 1.69, "O121–H124": 3.43, "Si79–N103": 4.27}, "stiff_vibrations_per_cm": [1417, 1642, 1672, 1729, 3011, 3412, 3531, 3587], "bonded_neighbours_Å": {"Si79": "O121 1.69, N65 1.71, N69 1.71, N67 1.71", "N103": "H124 1.01, H113 1.01, H115 1.02", "O121": "C122 1.32, Si79 1.69", "H124": "N103 1.01"}, "bader_charges_e": {"Si79": 3.24, "N103": -1.11, "O121": -1.43, "H124": 0.35}, "gap_eV": {"r²SCAN+rVV10": 3.97, "HSE06-D3(BJ)": 4.73}, "dipole_e_Å": 0.64}, {"state": "the surface after the step", "is": "a minimum", "lengths_Å": {"Si79–O121": 1.69}, "stiff_vibrations_per_cm": [1419, 1728, 3015], "bonded_neighbours_Å": {"Si79": "O121 1.69, N65 1.71, N69 1.71, N67 1.71", "O121": "C122 1.32, Si79 1.69"}, "bader_charges_e": {"Si79": 3.24, "O121": -1.43}, "gap_eV": {"r²SCAN+rVV10": 3.95, "HSE06-D3(BJ)": 4.78}, "band_edges_from_the_vacuum_eV": {"r²SCAN+rVV10": {"highest_filled": -4.83, "lowest_empty": -0.88}, "HSE06-D3(BJ)": {"highest_filled": -5.47, "lowest_empty": -0.69}}, "dipole_e_Å": 0.61}, {"state": "the leaving gas", "is": "a molecule of NH₃", "lengths_Å": {"H124–N103": 1.01}, "stiff_vibrations_per_cm": [1669, 1669, 3472, 3591, 3592], "bonded_neighbours_Å": {"N103": "H115 1.01, H113 1.01, H124 1.01", "H124": "N103 1.01"}, "bader_charges_e": {"N103": -1.05, "H124": 0.35}, "homo_lumo_gap_eV": {"r²SCAN+rVV10": 6.23, "HSE06-D3(BJ)": 6.76}}]}, "structures": {"about": "Positions in Å of the reacting groups and the atoms that hold them, with the vacuum along +z. The slab is periodic in its plane, so two bonded atoms may be printed a cell apart. The minima and saddles are r²SCAN+rVV10's.", "the path's start": "N65 0.27 8.04 12.11; N67 2.97 8.85 12.40; N69 0.78 10.77 12.38; Si79 1.33 9.19 12.83; N103 1.16 8.96 14.57; H113 0.54 9.69 14.95; H115 2.03 8.89 15.07; O121 -0.62 7.17 15.16; C122 -0.24 5.95 15.38; O123 0.89 5.51 15.34; H124 0.20 7.82 14.91; H125 -1.10 5.30 15.63", "saddle 1": "N65 0.27 8.04 12.10; N67 2.98 8.86 12.40; N69 0.79 10.77 12.39; Si79 1.34 9.19 12.81; N103 1.13 8.95 14.56; H113 0.55 9.71 14.93; H115 2.00 8.84 15.06; O121 -0.58 7.21 15.15; C122 -0.23 5.99 15.38; O123 0.90 5.51 15.29; H124 0.30 7.93 14.86; H125 -1.08 5.35 15.67", "saddle 2": "N65 0.29 8.05 12.15; N67 2.93 8.81 12.25; N69 0.71 10.75 12.28; Si79 1.36 9.25 12.82; N103 2.11 10.03 14.41; H113 1.39 10.50 14.97; H115 2.81 10.70 14.09; O121 0.30 8.44 14.78; C122 0.00 7.27 15.18; O123 0.57 6.21 14.91; H124 2.56 9.27 14.93; H125 -0.89 7.23 15.86", "the path's end": "N65 0.27 8.04 12.13; N67 2.97 8.86 12.36; N69 0.79 10.77 12.38; Si79 1.34 9.20 12.78; N103 3.54 12.09 15.03; H113 4.26 12.76 15.30; H115 3.97 11.49 14.32; O121 1.31 9.11 14.47; C122 0.57 8.36 15.27; O123 0.24 7.21 15.06; H124 3.34 11.51 15.84; H125 0.33 8.88 16.21"}, "notes_on_the_results": {"doubts": ["One of the potential's lowest adsorbed complexes reacted as DFT relaxed it, by this step or another, so there may be a way with no barrier, or a deeper well before the saddle."]}, "run_times": ["search for the step's paths with the learned potential PET-MAD and D3(BJ) (125 atoms): 8,673 s on 16 vCPUs (AMD EPYC).", "first guesses at the step's saddles with the learned potential PET-MAD and D3(BJ) (125 atoms): 500 s on 16 vCPUs (AMD EPYC).", "searches for saddles and their ends with a learned potential, and not DFT, 3 runs (125 atoms): 23 to 310 s each on one shared H100.", "turning groups about their bonds, with no energies: 3 s on 4 vCPUs (Intel Xeon).", "relaxations with a learned potential, and not DFT, 2 runs (121 to 125 atoms): 28 to 32 s each on one shared H100.", "checks of the proposed structures with the learned potential PET-MAD and D3(BJ), 2 runs (125 atoms): 47 to 442 s each on 8 vCPUs (AMD EPYC, Intel Xeon).", "r²SCAN+rVV10 relaxation in our DFT code, with the learned potential PET-MAD choosing the steps, 11 runs (120 to 125 atoms): 34 to 313 s each on 16 vCPUs (AMD EPYC, Intel Xeon).", "r²SCAN+rVV10 single point in our DFT code, with a search for lower electronic states, 18 runs (120 to 125 atoms): 39 to 149 s each on 16 vCPUs (AMD EPYC, Intel Xeon).", "r²SCAN+rVV10 relaxation of a molecule in our DFT code, with the learned potential PET-MAD choosing the steps, 2 runs (4 to 5 atoms): 24 to 66 s each on 8 vCPUs (AMD EPYC, Intel Xeon).", "r²SCAN+rVV10 single point of a molecule in our DFT code, with a search for lower electronic states, 2 runs (4 to 5 atoms): 16 to 38 s each on 8 vCPUs (AMD EPYC, Intel Xeon).", "r²SCAN+rVV10 search for saddles and their ends in our DFT code, with the learned potential PET-MAD choosing the steps, 2 runs (125 atoms): 177 to 910 s each on 16 vCPUs (AMD EPYC).", "search for the lowest product with the learned potential PET-MAD and D3(BJ) (125 atoms): 597 s on 16 vCPUs (AMD EPYC).", "rev-vdW-DF2 single point of a molecule in our DFT code, with a search for lower electronic states, 2 runs (4 to 5 atoms): 10 to 15 s each on 8 vCPUs (AMD EPYC).", "RPBE single point of a molecule in our DFT code, with a search for lower electronic states, 2 runs (4 to 5 atoms): 7 to 46 s each on 8 vCPUs (AMD EPYC, Intel Xeon).", "HSE06-D3(BJ) single point of a molecule in our DFT code, with a search for lower electronic states, 2 runs (4 to 5 atoms): 16 to 20 s each on 8 vCPUs (AMD EPYC).", "ωB97M-V single point of a molecule in our DFT code, with a search for lower electronic states, 2 runs (4 to 5 atoms): 42 to 45 s each on 8 vCPUs (AMD EPYC).", "rev-vdW-DF2 single point in our DFT code, with a search for lower electronic states (120 atoms): 43 s on 16 vCPUs (AMD EPYC).", "RPBE single point in our DFT code, with a search for lower electronic states (120 atoms): 28 s on 16 vCPUs (AMD EPYC).", "HSE06-D3(BJ) single point in our DFT code, with a search for lower electronic states (120 atoms): 13 s on one H200.", "ωB97M-V single point in our DFT code, with a search for lower electronic states (120 atoms): 25 s on one H200.", "rev-vdW-DF2 single points on 5 structures in our DFT code, with a search for lower electronic states (125 atoms): 172 s on 16 vCPUs (AMD EPYC).", "RPBE single points on 5 structures in our DFT code, with a search for lower electronic states (125 atoms): 307 s on 16 vCPUs (Intel Xeon).", "HSE06-D3(BJ) single points on 5 structures in our DFT code, with a search for lower electronic states (125 atoms): 1,608 s on 16 vCPUs (Intel Xeon).", "ωB97M-V single points on 5 structures in our DFT code, with a search for lower electronic states (125 atoms): 2,659 s on 16 vCPUs (AMD EPYC).", "r²SCAN+rVV10 force constants by finite differences in our DFT code, 6 runs (120 to 125 atoms): 498 to 1,974 s each on 16 vCPUs (AMD EPYC, Intel Xeon).", "r²SCAN+rVV10 force constants by finite differences in our DFT code, 2 runs (4 to 5 atoms): 65 to 73 s each on 8 vCPUs (AMD EPYC).", "single points of a molecule or a capped cluster in HSE06-D3(BJ), ωB97M-V, r²SCAN+rVV10, in a triple-zeta basis, in our DFT code, 8 runs (4 to 18 atoms): 4 to 10 s each on 8 vCPUs (AMD EPYC, Intel Xeon).", "CCSD(T) of a molecule or a capped cluster in a triple-zeta basis, with MP2 in a quadruple-zeta one, in our DFT code, 3 runs (4 to 13 atoms): 4 to 44 s each on 8 vCPUs (AMD EPYC, Intel Xeon).", "CCSD(T) of a molecule or a capped cluster in a triple-zeta basis, with MP2 in a quadruple-zeta one, in our DFT code, 5 runs (14 to 18 atoms): 49 to 112 s each on 16 vCPUs (AMD EPYC, Intel Xeon)."]}